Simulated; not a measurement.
{"material": "amorphous Ge₄₄Te₅₆", "nominal_atomic_percent": {"Ge": 44.0, "Te": 56.0}, "how_its_cells_were_made": "A learned potential (a NEP) cooled 6 melts of about 100 atoms (starting temperature 1200 K) at 0.7 to 2.1 K/ps, under 0.3 GPa, and another, PET-MAD, annealed them. VASP, in r²SCAN+rVV10 without spin, then relaxed each glass's atoms and volume at 0 K. The melts were cooled under a load, which was chosen to bring six trial glasses near their measured densities. So fast a quench leaves more disorder than a real glass has, and the composition may really crystallise or unmix.", "cell": "Number 3 of 6. One cell's values scatter about the glass's.", "atoms_in_the_cell": {"Ge": 44, "Te": 56}, "structure": {"method": "A learned potential's quench, last relaxed in r²SCAN+rVV10 by our DFT code.", "cubic_cell_side_angstrom": 14.634, "positions_angstrom": {"Ge": [[10.13, 10.18, 13.57], [11.95, 1.46, 2.36], [1.64, 8.66, 9.64], [2.53, 12.52, 5.55], [5.24, 12.06, 11.85], [13.91, 11.64, 13.59], [13.9, 4.53, 6.44], [0.09, 3.44, 11.11], [10.21, 5.16, 4.43], [1.52, 9.09, 2.14], [3.16, 13.38, 13.05], [7.07, 6.25, 2.13], [11.95, 1.12, 6.23], [5.41, 12.23, 2.09], [9.8, 12.28, 0.45], [12.66, 9.28, 10.61], [1.75, 10.85, 10.78], [7.73, 13.81, 14.41], [5.4, 9.64, 8.94], [8.89, 14.09, 12.12], [1.13, 0.27, 12.19], [7.5, 2.95, 12.56], [12.06, 1.4, 12.74], [3.47, 2.63, 9.27], [4.96, 1.42, 1.29], [3.23, 5.68, 4.16], [2.68, 3.53, 5.7], [6.75, 4.93, 5.48], [13.92, 6.19, 3.28], [5.59, 14.14, 7.32], [7.08, 3.02, 8.85], [7.97, 7.54, 11.15], [9.29, 13.27, 6.07], [14.25, 5.73, 9.78], [5.88, 11.67, 7.47], [3.73, 7.87, 14.2], [2.96, 5.22, 1.7], [13.87, 12.18, 5.38], [3.47, 0.07, 6.16], [9.01, 9.97, 11.27], [10.08, 7.83, 8.18], [10.32, 12.27, 3.99], [10.56, 7.59, 1.84], [14.07, 3.06, 0.77]], "Te": [[5.55, 7.07, 4.34], [12.34, 3.04, 7.94], [9.33, 7.8, 4.11], [1.25, 6.84, 0.51], [1.36, 5.26, 7.81], [11.84, 13.21, 2.03], [1.76, 1.27, 7.69], [13.97, 8.52, 8.37], [8.87, 8.04, 14.51], [7.38, 3.79, 3.21], [7.56, 0.57, 5.95], [9.22, 1.77, 10.9], [10.46, 6.66, 10.58], [2.52, 2.61, 11.97], [8.52, 11.07, 2.55], [7.09, 14.55, 2.26], [0.13, 3.55, 4.19], [3.19, 12.73, 9.74], [13.89, 1.01, 10.37], [12.4, 6.52, 5.63], [1.06, 12.04, 3.43], [12.58, 9.27, 1.87], [4.22, 1.71, 4.32], [12.69, 9.09, 13.61], [6.13, 4.47, 10.97], [8.26, 10.95, 6.63], [10.05, 1.61, 0.29], [11.88, 10.51, 5.19], [11.53, 5.18, 1.62], [9.08, 4.16, 14.37], [6.5, 11.44, 14.3], [11.3, 13.31, 12.48], [10.25, 1.92, 4.44], [1.48, 7.66, 4.48], [5.47, 0.79, 9.59], [3.3, 13.85, 1.13], [5.11, 5.51, 0.23], [2.12, 2.83, 1.1], [3.4, 8.49, 7.75], [4.65, 11.07, 5.23], [1.41, 6.82, 11.44], [14.16, 0.53, 14.43], [8.91, 4.97, 6.92], [10.67, 10.42, 9.29], [7.73, 12.26, 10.54], [13.91, 11.8, 10.83], [5.03, 4.32, 7.4], [7.24, 7.77, 8.47], [4.9, 9.38, 11.49], [13.92, 0.14, 4.81], [11.11, 13.88, 7.84], [1.99, 10.88, 13.43], [4.22, 9.26, 1.85], [0.83, 11.86, 7.45], [5.79, 0.99, 13.28], [13.31, 4.3, 13.14]]}}, "density": {"method": "The volume that VASP's r²SCAN+rVV10 gave after the learned potential's quench.", "known_error": "It was about 4% under the measured density in 32 chalcogenide glasses and films.", "g_per_cm3": 5.48}, "thermal_conductivity": {"method": "Calculated by the harmonic theory of Allen and Feldman, in r²SCAN+rVV10 without spin, by our plane-wave PAW DFT code. That relaxed the cell's atoms again at its volume, to 0.003 eV/Å, and found its force constants by perturbation theory, at 300 eV and Γ. They were interpolated to 4×4×4 wavevectors. The long-ranged forces of the Born charges are left out in this cell, where the filled and empty levels at that k-point, which may be a defect's, lie within 0.5 eV, and the levels there are smeared by 0.05 eV. A mode's diffusivity sums its couplings to the others by the heat flux, and we gave that sum's delta function a Gaussian's standard deviation of 0.31 meV, which is four spacings of the lower half of the modes. The modes have Bose–Einstein statistics, and the structure is frozen at every temperature. Anharmonicity, the long free paths of sound waves, any electrons' heat and a film's interfaces are left out.", "known_error": "It usually reads low, and it failed its check on changes. For about 35 chalcogenide glasses and films at room temperature, it gave a median of about 0.75 of the measured value, and 0.6 to 1.15 for eight in ten. Most bulk selenides read about 0.7, as did Ge₂Sb₂Te₅, the best-measured film, while one laboratory's films and two Te-rich glasses mostly read high. It followed the changes among bulk Ge–Ga–Se glasses, but among like tellurides it did worse than assuming none. Other temperatures are unchecked, and many such glasses soften or crystallise below 600 K.", "at_300_k_w_per_m_k": 0.151, "along_x_y_and_z_at_300_k_w_per_m_k": [0.174, 0.135, 0.142], "by_temperature_w_per_m_k": {"100 K": 0.14, "150 K": 0.146, "200 K": 0.149, "250 K": 0.15, "300 K": 0.151, "400 K": 0.151, "500 K": 0.151, "600 K": 0.152}}, "notes_on_the_results": {"remarks": ["4 of the 6 melts showed Bragg peaks at first, and ended amorphous only when cooled again, faster."]}, "run_times": ["r²SCAN+rVV10 relaxation, perturbation theory and Allen–Feldman sums in our DFT code (100 atoms): 1,091 s on 16 vCPUs (AMD EPYC)."]}